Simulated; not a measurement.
{"material": "amorphous La₄₁Hf₂₄Nb₁₈Ti₁₇ oxide", "family": "optical oxide films and glasses", "design": {"base": "La", "second": "Hf", "second_percent": 24, "third": "Ti", "third_percent": 17, "fourth": "Nb", "fourth_percent": 18}, "nominal_atomic_percent": {"Hf": 8.32, "La": 14.21, "Nb": 6.24, "O": 65.34, "Ti": 5.89}, "method": "One cell of this glass, which learned potentials quenched from the melt and DFT then relaxed. One cell's values scatter about the glass's. Springs kept the hot anions from pairing. So fast a quench leaves more disorder than a real glass has, and the composition may really crystallise or unmix. VASP then calculated the cells in r²SCAN+rVV10 at one k-point, without spin. A cell counts as relaxed if no force is over 0.15 eV/Å. A learned potential proposes how the ions follow a strain or a field, and directions in which it slides are pinned. That can leave one cell's modulus a fifth too high. The moduli are Voigt's averages, an upper bound. Neighbours are counted within 1.32 times the cation's usual distance to its three nearest anions, and their means are over the cations. The mean bond length averages each kind of bond's median. The formation energy is from the elements' crystals and molecules, whose runs had their own cutoff and k-meshes, with no correction. The electrons' responses are plain r²SCAN's. The spectrum is of independent electrons on a finer mesh, with the empty bands raised by HSE06's shift. Tauc's line is fitted where α is 30,000 to 200,000 per cm, and no gap is given where it ends well below the cells' lowest transitions. The index is at 633 nm, from ε∞ in a finite field, with that spectrum's dispersion.", "check_against_measurements": {"summary": "Against measurements on dense films and bulk glasses of oxides and oxynitrides, this method's mean error, and its root-mean-square error in a change, were: density 1% low and 5% (45 cases); Young's modulus 18% low and 21% (29 cases); index 1% high and 3% (34 cases); dielectric constant κ 3% low and 37% (76 cases); Tauc gap 13% low and 23% (31 cases, and 1 with no value). Over amorphous materials of all sorts, they were 1% high and 2% for 50 bond lengths, and 1% high and 13% for 53 coordination numbers. No formation energy or thermal conductivity was compared.", "properties": {"density": {"bar": "met", "least_change_taken_as_resolved": "12%"}, "Young's modulus": {"bar": "missed, with an error in a change of 21% (23% among films), against a bar of 11% and 64% for predicting no change", "least_change_taken_as_resolved": "26%"}, "refractive index": {"bar": "missed, with an error in a change of 4.1% among films, against a bar of 3.5% and 19% for predicting no change", "least_change_taken_as_resolved": "7%"}, "dielectric constant κ": {"bar": "missed, with an error in a change of 37% (45% among films), against a bar of 15% and 90% for predicting no change", "least_change_taken_as_resolved": "57%"}, "Tauc gap": {"bar": "missed, with an error in a change of 23%, against a bar of 9% and 39% for predicting no change", "least_change_taken_as_resolved": "26%"}, "mean bond length": {"bar": "missed, with an error in a change of 2.7% among films, against a bar of 2% and 22% for predicting no change", "least_change_taken_as_resolved": "4%"}, "mean coordination number": {"bar": "missed, with an error in a change of 13% (15% among films), against a bar of 10% and 69% for predicting no change", "least_change_taken_as_resolved": "17%"}}}, "known_limit": "In the comparison with measurements, five of nine films with much La or Zr had a calculated κ of 1.6 to 1.8 times the measured one, though two of LaLuO₃ had a third too little. So a rise in κ that comes from adding either may not be real.", "atoms_in_the_cell": {"Hf": 8, "La": 15, "Nb": 7, "O": 66, "Ti": 5}, "density_g_per_cm3": 6.485, "youngs_modulus_gpa": 119.032, "mean_coordination": 6.686, "mean_bond_length_angstrom": 2.267, "formation_energy_ev_per_atom": -3.551, "bulk_modulus_gpa": 104.362, "shear_modulus_gpa": 45.435, "failures": [], "structure_from_the_learned_potential": {"cubic_cell_side_angstrom": 11.246, "positions_angstrom": {"Hf": [[2.013, 7.957, 4.773], [8.413, 2.352, 2.595], [1.974, 8.521, 8.841], [5.284, 2.269, 3.627], [9.472, 7.978, 2.405], [5.591, 6.927, 1.654], [10.783, 0.132, 8.881], [2.033, 0.747, 10.972]], "La": [[0.617, 5.471, 7.041], [5.613, 2.875, 10.837], [9.585, 8.091, 9.606], [2.753, 4.035, 1.816], [7.6, 5.146, 4.583], [7.067, 10.27, 1.482], [4.725, 10.136, 10.137], [9.834, 2.632, 6.694], [10.968, 3.408, 10.437], [7.931, 11.082, 5.048], [1.567, 1.869, 4.836], [4.915, 6.606, 8.486], [2.872, 2.582, 8.193], [4.261, 10.495, 6.532], [1.674, 7.504, 1.063]], "Nb": [[8.426, 5.226, 0.924], [10.46, 10.663, 1.373], [8.215, 5.049, 8.527], [4.167, 4.998, 5.391], [5.768, 7.961, 4.787], [10.896, 5.237, 3.442], [2.239, 10.548, 2.873]], "O": [[5.563, 6.149, 3.7], [0.001, 10.961, 10.957], [0.613, 0.337, 2.426], [9.65, 6.948, 4.094], [2.329, 6.569, 8.166], [6.846, 0.901, 2.956], [5.741, 1.197, 5.448], [0.73, 3.757, 3.163], [8.674, 3.342, 0.68], [7.797, 6.891, 1.987], [3.086, 7.394, 10.365], [11.084, 0.369, 6.813], [7.771, 4.091, 6.845], [0.975, 1.508, 9.326], [5.38, 2.356, 8.142], [5.891, 8.586, 2.994], [0.96, 3.173, 6.509], [4.562, 2.531, 1.731], [8.735, 9.745, 3.124], [3.974, 8.461, 5.196], [5.759, 8.534, 0.35], [1.012, 6.592, 3.364], [2.037, 9.149, 6.782], [2.6, 6.074, 5.286], [9.123, 5.691, 10.478], [5.773, 3.689, 5.276], [1.345, 4.323, 9.027], [9.111, 4.429, 2.834], [6.226, 9.643, 5.528], [7.602, 7.434, 5.411], [3.808, 4.461, 7.06], [3.778, 1.347, 10.259], [7.261, 6.656, 8.726], [1.217, 10.14, 4.632], [7.257, 3.876, 9.476], [0.022, 9.418, 8.242], [7.795, 1.308, 7.105], [10.279, 6.209, 1.576], [0.505, 7.732, 10.126], [6.788, 3.442, 2.982], [9.579, 9.504, 6.029], [4.187, 8.774, 8.351], [1.438, 2.439, 0.559], [0.021, 9.034, 2.11], [9.171, 9.245, 0.612], [9.127, 0.716, 1.499], [1.44, 5.27, 0.228], [9.14, 1.929, 4.399], [2.81, 10.607, 1.06], [2.377, 10.326, 9.641], [3.931, 4.616, 9.987], [3.759, 6.227, 1.61], [2.893, 1.099, 6.459], [5.328, 6.391, 6.152], [6.774, 0.601, 10.631], [6.535, 5.287, 0.623], [9.506, 1.631, 9.048], [2.681, 8.711, 2.972], [0.2, 7.799, 5.773], [3.438, 0.476, 3.632], [9.593, 6.801, 7.426], [10.336, 4.777, 5.19], [10.024, 4.329, 8.348], [6.177, 10.731, 8.318], [3.527, 3.482, 4.156], [8.89, 10.361, 9.116]], "Ti": [[6.351, 2.472, 6.716], [0.286, 9.805, 6.35], [9.454, 7.701, 5.853], [2.395, 5.587, 9.932], [7.587, 0.391, 8.945]]}}, "structure_relaxed_by_dft": {"cubic_cell_side_angstrom": 11.18, "positions_angstrom": {"Hf": [[2.05, 7.887, 4.763], [8.308, 2.326, 2.523], [2.0, 8.439, 8.734], [5.222, 2.243, 3.597], [9.42, 7.899, 2.318], [5.536, 6.909, 1.724], [10.666, 0.132, 8.855], [1.967, 0.715, 10.938]], "La": [[0.626, 5.458, 7.02], [5.64, 2.861, 10.777], [9.526, 8.06, 9.541], [2.75, 4.014, 1.784], [7.606, 5.065, 4.503], [7.045, 10.224, 1.403], [4.627, 10.044, 10.125], [9.776, 2.64, 6.668], [10.864, 3.388, 10.405], [7.913, 11.046, 4.988], [1.602, 1.868, 4.84], [4.967, 6.49, 8.591], [2.872, 2.585, 8.222], [4.276, 10.442, 6.537], [1.674, 7.469, 1.045]], "Nb": [[8.26, 5.187, 0.895], [10.388, 10.604, 1.473], [8.147, 5.187, 8.408], [4.209, 4.995, 5.368], [5.792, 7.917, 4.852], [10.856, 5.191, 3.372], [2.3, 10.48, 2.883]], "O": [[5.472, 6.091, 3.77], [11.116, 10.809, 10.91], [0.651, 0.335, 2.39], [9.641, 6.91, 4.031], [2.422, 6.477, 8.103], [6.798, 0.884, 2.901], [5.733, 1.169, 5.405], [0.736, 3.696, 3.145], [8.276, 3.302, 0.554], [7.715, 6.751, 2.088], [3.108, 7.354, 10.326], [10.981, 0.386, 6.769], [7.739, 4.071, 6.78], [0.933, 1.485, 9.296], [5.439, 2.265, 8.157], [5.97, 8.552, 3.052], [0.958, 3.181, 6.488], [4.529, 2.498, 1.687], [8.908, 9.847, 2.979], [3.986, 8.426, 5.182], [5.708, 8.472, 0.4], [1.06, 6.506, 3.325], [2.035, 9.071, 6.706], [2.603, 6.018, 5.298], [8.968, 5.67, 10.396], [5.767, 3.649, 5.223], [1.294, 4.286, 8.998], [9.107, 4.334, 2.668], [6.289, 9.554, 5.629], [7.615, 7.312, 5.372], [3.899, 4.387, 7.034], [3.714, 1.315, 10.218], [7.359, 6.896, 8.586], [1.245, 10.132, 4.598], [6.778, 4.351, 9.24], [0.039, 9.385, 8.185], [7.774, 1.269, 7.045], [10.221, 6.196, 1.515], [0.539, 7.472, 9.891], [6.705, 3.455, 2.909], [9.537, 9.443, 5.935], [4.159, 8.692, 8.321], [1.375, 2.418, 0.577], [0.048, 8.935, 2.084], [9.051, 9.086, 0.568], [9.115, 0.802, 1.403], [1.386, 5.235, 0.263], [9.004, 1.981, 4.367], [2.828, 10.509, 1.059], [2.322, 10.216, 9.623], [3.828, 4.535, 10.016], [3.702, 6.227, 1.655], [2.913, 1.108, 6.479], [5.33, 6.385, 6.217], [6.723, 0.578, 10.605], [6.375, 5.324, 0.598], [9.388, 1.632, 9.064], [2.719, 8.651, 2.971], [0.226, 7.746, 5.73], [3.509, 0.493, 3.623], [9.593, 6.684, 7.344], [10.26, 4.739, 5.114], [9.894, 4.299, 8.356], [6.078, 10.668, 8.29], [3.515, 3.46, 4.124], [8.794, 10.286, 9.018]], "Ti": [[6.34, 2.45, 6.676], [0.272, 9.767, 6.311], [9.445, 7.628, 5.786], [2.328, 5.56, 9.888], [7.495, 0.383, 8.885]]}}, "run_times": ["melt and quench on the learned potential PET-MAD-S 1.6 (with VASP's single points, to correct its pressure), 6 runs (98 to 101 atoms): 5,557 to 30,570 s each on 4 vCPUs (AMD EPYC, Intel Xeon).", "r²SCAN+rVV10 relaxation in VASP, 6 runs (98 to 101 atoms): 665 to 4,381 s each on 16 vCPUs (AMD EPYC, Intel Xeon).", "r²SCAN response to a field in VASP, 4 runs (98 to 101 atoms): 2,426 to 5,354 s each on 16 vCPUs (AMD EPYC, Intel Xeon).", "r²SCAN+rVV10 force constants in VASP, 4 runs (98 to 101 atoms): 908 to 4,085 s each on 16 vCPUs (AMD EPYC, Intel Xeon).", "r²SCAN+rVV10 elastic constants in VASP, 6 runs (98 to 101 atoms): 1,183 to 3,007 s each on 16 vCPUs (AMD EPYC, Intel Xeon).", "HSE06 levels in VASP, 4 runs (98 to 101 atoms): 522 to 757 s each on 16 vCPUs (AMD EPYC, Intel Xeon).", "r²SCAN optical spectrum in VASP, 4 runs (98 to 101 atoms): 1,148 to 2,100 s each on 16 vCPUs (AMD EPYC)."]}